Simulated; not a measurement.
{"formula": "LiTl3Mn2Cl8", "space_group": "P-3m1", "property": "magnetocrystalline anisotropy and orbital moments", "method": {"name": "r²SCAN with spin–orbit coupling, in the projected form, by second variation", "program": "dft", "known_error": "On insulators with first-row d³ or high-spin d⁵ ions in our tests, it missed the measured anisotropy by up to 0.35 meV per magnetic atom. On eight of those in the DFT code, second variation missed by up to 0.13 meV, which was half of that crystal's measured value, and gave the wrong sign for one with a tiny anisotropy. r²SCAN has no unique form for spins that can tilt. On 60 random magnets with small cells, in the DFT code but with older PAW data and coarser k-meshes, the spin–orbit part in its multicollinear form, which we trust less, differed from the projected form's by a median of 21%, and had the other sign for 6. In the projected form, second variation came within 10% of self-consistent runs for 56 of the 58 of those that had both."}, "notes": ["These values belong to the calculated collinear order, which may well not be the real one, and another order would have others.", "The anisotropy is for 0 K, and includes the dipolar energy. We haven't tested the orbital moments against measurements.", "An element's sites are numbered as they come in the structure.", "The remaining notes are on the crystal's structure and ground state.", "In our tests on five chlorides and bromides, the gap in r²SCAN with a U was up to 1.5 eV too narrow.", "With spin–orbit coupling a gap in r²SCAN+U+rVV10 is usually too narrow, so it needn't be nearer the real one than the gap without.", "r²SCAN+U+rVV10 can choose the wrong magnetic order, or give one to a crystal that really has none."], "caution": "Some of these results are doubtful; see the notes after them.", "values": {"anisotropy_constant_MJ_per_m3": 0.0016, "anisotropy_energy_meV_per_magnetic_atom": 0.0019, "easy_axis": "[0.50 1 −0.78]", "hard_axis": "[0.50 1 0.59]", "direction_is_clear_of_the_known_error": false, "orbital_moments_μB": {"spins along [0.50 1 −0.78]": {"Mn": 0.005}, "spins along a": {"Mn": 0.006}}}, "structure": {"cell": {"a": 7.008, "c": 8.929}, "sites": [["Li", "1a", 0, 0, 0], ["Tl", "1b", 0, 0, 0.5], ["Tl", "2d", "1/3", "2/3", 0.11], ["Mn", "2d", "1/3", "2/3", 0.7002], ["Cl", "2d", "1/3", "2/3", 0.4422], ["Cl", "6i", 0.1594, 0.8406, 0.8178]], "relaxed_in": "r²SCAN+U+rVV10 (U = 1.7 eV on Mn)", "starting_structure": "a calculated one from the Alexandria database"}, "ground_state": {"method": "r²SCAN+U+rVV10", "program": "dft", "energy_above_hull_meV_per_atom": 79, "magnetic_order": "antiferromagnetic"}, "notes_on_the_results": {"notes": ["In the calculated order, spins are opposed in 2/3 of the Mn–Mn pairs at 5.40 Å and in 2/3 at 6.71 Å. The real crystal's pattern can be another.", "Spin–orbit coupling is added to the collinear state by second variation. In r²SCAN the spin moments within atomic spheres are Mn ±4.22, Cl1 ±0.04, Cl2 ±0.05 μB. This calculation leaves out the U, so its moments and gap differ from the ground state's. Without spin–orbit coupling, and on a rough k-mesh, the gap is about 3.8 eV.", "The easiest direction comes out as [0.50 1 −0.78]. Spins along a cost 0.0019 meV per magnetic atom more, and along [0.50 1 0.59], the hardest, 0.0104. The barrier between the first two is K = 0.0016 MJ/m³. K is less than semilocal functionals usually miss by in an insulator, so which direction is easier isn't settled. The order has less symmetry than the crystal, and this is for the domain whose spins are reversed by the shortest step along [110] and kept by that along a.", "In meV per magnetic atom, the energy along a less that along [0.50 1 −0.78] is made of −0.0045 from spin–orbit coupling in second variation and +0.0064 from the dipolar fields between the atoms (without a sample's shape). Half the change in each element's spin–orbit energy is Li +0.0000, Tl +0.0167, Mn −0.0069, Cl −0.0135. That splits what two elements cause together equally between them, and would add up to the first part if second order were exact.", "Orbital moments are means over a site's atoms, projected on orthogonalised (Löwdin) atomic orbitals, in second variation, and positive where parallel to the atom's spin.", "The elements' parts nearly cancel, so second variation may be far off a self-consistent result.", "The dipolar part is summed over the spin density of the run without spin–orbit coupling. It leaves out each atom's field on itself, taking an atom to be all the points that lie nearest to it. With touching spheres as the atoms, it would be +0.0032 meV per magnetic atom, in place of +0.0064.", "In its projected form, r²SCAN sees the spin density only along the direction that is being tested, so a tilt of the spins away from that direction has no exchange field.", "The finest k-mesh has 144 points, with a smearing of 0.05 eV. The directions are compared by their free energies at that smearing. The PAW data and the cutoff, of 528 eV, are the defaults of the DFT code."]}, "run_times": {"this_property": ["r²SCAN single point (28 atoms, 18 k-points, spin-polarised): 12 s on 8 vCPUs (Intel Xeon).", "NumPy and SciPy, dipolar sum over the spin density: 15 s on 8 vCPUs (Intel Xeon).", "r²SCAN single point with force-theorem magnetic anisotropy, continued from the converged state, 2 runs (28 atoms, 18 k-points, spin-polarised): 61 s and 2.8 min (144-point k-mesh for the non-self-consistent bands) on 8 vCPUs (Intel Xeon).", "Together these used 34 vCPU-minutes."]}}